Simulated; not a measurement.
{"formula": "Y3ZrN4", "space_group": "Cmmm", "property": "electric field gradients and quadrupole couplings", "method": {"name": "r²SCAN", "program": "dft", "known_error": "In our tests on 74 crystals, 83 quadrupole couplings of various elements lay typically 10% from the measured ones, and within 25% four times in five, though small ones can be far off."}, "notes": ["The gradients are for atoms at rest. Vzz is the tensor's principal value of largest size. A coupling is the size of eQVzz/h, for the isotope's tabulated quadrupole moment Q (Stone, IAEA, INDC(NDS)-0833, 2021). A site's number counts its element's sites in the structure's order."], "caution": "Some of these results are doubtful; see the notes after them.", "structure": {"cell": {"a": 6.807, "b": 9.591, "c": 3.39}, "sites": [["Y", "2a", 0, 0, 0], ["Y", "4f", 0.25, 0.25, 0.5], ["Zr", "2b", 0.5, 0, 0], ["N", "4h", 0.2637, 0, 0.5], ["N", "4i", 0, 0.2587, 0]], "relaxed_in": "r²SCAN", "starting_structure": "a calculated one from the Alexandria database"}, "values": {"sites": {"Y1": {"Vzz_1e21_V_per_m2": -1.17, "asymmetry": 0.88}, "Y2": {"Vzz_1e21_V_per_m2": -1.91, "asymmetry": 0.98}, "Zr": {"Vzz_1e21_V_per_m2": -2.03, "asymmetry": 0.58, "isotope": "91Zr", "quadrupole_coupling_size_MHz": 8.62, "highest_NQR_line_MHz": 2.45}, "N1": {"Vzz_1e21_V_per_m2": -0.95, "asymmetry": 0.16, "Vzz_axis": "along b (towards a neighbouring Y)", "isotope": "14N", "quadrupole_coupling_size_MHz": 0.469, "highest_NQR_line_MHz": 0.37}, "N2": {"Vzz_1e21_V_per_m2": 0.79, "asymmetry": 0.12, "Vzz_axis": "along b (along its bonds to Y and Zr)", "isotope": "14N", "quadrupole_coupling_size_MHz": 0.39, "highest_NQR_line_MHz": 0.305}}}, "ground_state": {"method": "r²SCAN", "program": "dft", "energy_above_hull_meV_per_atom": 6, "magnetic_order": "none"}, "notes_on_the_results": {"notes": ["By Löwdin's projections, N1's p orbital along the axis of Vzz holds 1.44 electrons, and the two across it 1.41 each on average; N2's p orbital along the axis of Vzz holds 1.41 electrons, and the two across it 1.43 each on average. These counts move charge from anions to cations, so they compare only between sites with like neighbours, and to about 0.03 electron. In our tests an imbalance of under 0.2 electron followed the gradient poorly.", "At Y1, Y2 and Zr, a coarser mesh of k-points may change the gradient by up to a quarter, or by 0.04 × 10²¹ V/m² where it is small.", "Where the asymmetry is near 1, Vzz's sign and axis say little."]}, "run_times": {"this_property": ["r²SCAN single point with electric field gradients, 2 runs (8 atoms): 7 s (1,920 k-points) and 13 s (3,456 k-points) on 16 vCPUs (AMD EPYC).", "r²SCAN single point (8 atoms, 768 k-points): 18 s on 4 vCPUs (AMD EPYC).", "Together these used 6.5 vCPU-minutes."]}}